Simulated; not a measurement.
{"formula": "RbSrTiF6", "space_group": "Imma", "property": "magnetic ordering temperature, exchange couplings and magnons", "method": {"name": "r²SCAN+U (U = 1.4 eV on Ti) fit to collinear orders' energies, with a classical Monte Carlo", "program": "The DFT code and UppASD 6.0.2", "known_error": "On oxides and fluorides with a U it was mostly too low, and came within a quarter of the measured ordering temperature for 7 of 9 in our first test but only 1 of 11 in a second, where it gave 0.1 to 2 times the measured one, and it was far too high for a ferromagnetic iodide."}, "notes": ["These values belong to the calculated collinear order, which may well not be the real one, and another order would have others.", "The couplings are from the energies of collinear orders, with the relaxed crystal held. 13 runs were made, in cells of up to 36 atoms. The k-meshes have 18 to 27 points.", "The model leaves out anisotropy, which can hold a collinear order against a small gain.", "The Curie–Weiss temperature is much rougher than an ordering temperature, and can have the wrong sign where couplings compete.", "A coupling's neighbours are the number of such pairs that an atom of its first site has, on average.", "With the same couplings, quantum spins S would have mean-field and Curie–Weiss temperatures (S + 1)/S times as large as these classical ones.", "With a U the couplings and magnons may still be too strong. Classical spins order too low, which can hide that in the temperature.", "The remaining notes are on the crystal's structure and ground state.", "In our tests on five chlorides and bromides, the gap in r²SCAN with a U was up to 1.5 eV too narrow. We have tested no fluoride, whose gap may be several eV too narrow.", "r²SCAN+U can choose the wrong magnetic order, or give one to a crystal that really has none.", "A U can give moments to a compound with one d electron that really has none, as it does the metal SrVO₃, and VO₂, whose ions really pair."], "caution": "Some of these results are doubtful; see the notes after them.", "values": {"curie_temperature_K": null, "mean_field_temperature_K": null, "curie_weiss_temperature_K": 6.1, "model_keeps_the_order": false, "magnon_bandwidth_meV": null, "mean_spins_with_what_they_induce_μB": {"Ti": 1.0}, "chief_couplings": [{"pair": "Ti–Ti", "distance_Å": 3.76, "neighbours": 2, "J_meV": 0.79}, {"pair": "Ti–Ti", "distance_Å": 6.5, "neighbours": 4, "J_meV": 0.0}, {"pair": "Ti–Ti", "distance_Å": 7.51, "neighbours": 4, "J_meV": 0.0}, {"pair": "Ti–Ti", "distance_Å": 7.53, "neighbours": 2, "J_meV": 0.0}]}, "structure": {"cell": {"a": 7.525, "b": 7.932, "c": 10.287}, "sites": [["Rb", "4e", 0, 0.25, 0.5962], ["Sr", "4a", 0, 0, 0], ["Ti", "4c", 0.25, 0.25, 0.25], ["F", "4e", 0, 0.25, 0.1743], ["F", "4e", 0, 0.25, 0.8754], ["F", "16j", 0.215, 0.073, 0.3783]], "relaxed_in": "r²SCAN+U (U = 1.4 eV on Ti)", "starting_structure": "a calculated one from the Alexandria database"}, "ground_state": {"method": "r²SCAN+U", "program": "dft", "energy_above_hull_meV_per_atom": 47, "magnetic_order": "ferromagnetic", "kind_of_order_is_decided_in_this_method": false}, "notes_on_the_results": {"notes": ["They are fitted to E = −Σ J e·e over pairs of unit vectors, so a positive J favours parallel spins. There are 5 couplings, out to 7.5 Å, which take in those of longer bonds. Of the couplings, 1 is too small to tell from none, and taken as none. The fit misses the energies by 0.00 meV per spin, where those energies span 1.6 meV per spin.", "All of one atom's couplings add up to: Ti +1.57 meV.", "Cooled in UppASD, the model ends in another collinear order, 0.02 meV per spin below this order. That gain is 2.0% of the cooled state's energy. In that state the Ti–Ti pairs at 6.50 Å that are parallel in this order have a mean cosine of −1.00, and the Ti–Ti pairs at 7.51 Å that are parallel in this order have a mean cosine of −1.00.", "In a classical Monte Carlo (UppASD) the cooled state orders at 0.89 K, against 6.2 K in mean field. Since that state isn't the collinear order that was calculated, neither of its temperatures is given as a value. Its couplings of over a twentieth of the strongest join the spins only into chains. The Monte Carlo's figure then rests on what little holds the order together, and on the shape of the sample that was simulated, so it isn't given as a value. Whether and where the real crystal orders would also depend on quantum fluctuations and on the anisotropy, which is left out.", "The remaining notes are on the crystal's structure and ground state.", "The magnetic order is undecided, since the lowest states are too close to rank with confidence."]}, "run_times": {"this_property": ["r²SCAN+U single point, 2 runs (18 atoms, 3×3×3 k-mesh, spin-polarised): 18 s each on 4 vCPUs (Intel Xeon).", "r²SCAN+U single point, 11 runs (36 atoms, spin-polarised): from 7 s to 47 s (both of those: 18 k-points) on 16 vCPUs, summing to 3.6 min.", "UppASD, classical Heisenberg Monte Carlo temperature scan with the model's ground state (2 spins and 12 couplings per cell, supercells of some thousands of spins): 20 s on 16 vCPUs (AMD EPYC).", "Together these used 66 vCPU-minutes."]}}